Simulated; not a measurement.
{"formula": "FrH2", "space_group": "C2/m", "property": "relaxed structure and formation energy", "method": {"name": "r²SCAN+rVV10", "program": "dft", "known_error": "On compounds with a large volume per atom in our tests, it missed measured formation enthalpies by 0.06 eV per atom and volumes by 1.7% on average."}, "notes": ["The values with spin–orbit coupling rest on a further run, with no atom moved. All the others leave it out.", "The hull is built from a list of measured and predicted phases of these elements, in the same method. Most of those were relaxed by a learned potential and then loosely by DFT, which in a few left the potential's cell as it was.", "The formation energy leaves out zero-point energy, which matters with so much hydrogen.", "A label such as H1 counts that element's sites, in the structure's order.", "The formation energy is relative to bcc Fr (a calculated form, as the solid has never been made) and H₂ molecules.", "Our list of phases has no other structure of this formula, so none was compared.", "Nearly all the compounds of Fr from which the hull is built are copies of like elements' compounds, so a missing competing phase is likelier than usual.", "Francium has no stable isotope, so this crystal is radioactive.", "The gap in r²SCAN+rVV10 is typically 20 to 30% too narrow, by our tests."], "structure": {"cell": {"a": 8.507, "b": 5.765, "c": 6.403, "beta": 93.86}, "sites": [["Fr", "4i", 0.1695, 0, 0.2556], ["H", "4i", 0.1952, 0, 0.7573], ["H", "4i", 0.4632, 0, 0.9635]], "relaxed_in": "r²SCAN+rVV10", "before_relaxation": {"source": "a guess, made by putting other elements into another crystal's structure, with its cell estimated from like compounds, by learned potentials and a fit to DFT's volumes", "space_group": "C2/m", "cell": {"a": 8.613, "b": 5.839, "c": 6.489, "beta": 93.94}, "sites": [["Fr", "4i", 0.1682, 0, 0.2499], ["H", "4i", 0.195, 0, 0.7436], ["H", "4i", 0.4643, 0, 0.9613]]}}, "values": {"formation_energy_eV_per_atom": -0.133, "energy_above_hull_meV_per_atom": 19, "band_gap_eV": 2.49, "gap_is_direct": false, "least_direct_gap_eV": 2.59, "density_g_per_cm3": 4.77, "volume_Å3_per_atom": 26.11, "magnetic_order": "none", "formation_energy_with_spin_orbit_eV_per_atom": -0.136, "band_gap_with_spin_orbit_eV": 2.41, "least_direct_gap_with_spin_orbit_eV": 2.57, "dimensions_of_bonding": 3, "is_polar": false, "nearest_neighbours_Å": {"H–H": 0.76, "Fr–H": 3.1}, "neighbours": {"Fr": "8 H at 3.10 to 3.37 Å", "H1": "1 H at 2.56 Å and 5 Fr at 3.10 to 3.21 Å", "H2": "1 H at 0.76 Å and 3 Fr (1 at 3.22 and 2 at 3.37 Å)"}, "lowest_mixture_of_other_formulas": [{"formula": "FrH", "space_group": "Fm-3m", "share_of_atoms": 0.667, "formation_energy_eV_per_atom": -0.226, "structure_is_by_analogy": true}, {"formula": "H2", "space_group": "I4/mmm", "share_of_atoms": 0.333, "formation_energy_eV_per_atom": -0.004, "structure_is_from": "the Materials Project"}], "energy_above_that_mixture_meV_per_atom": 19}, "notes_on_the_results": {"notes": ["DFT reaches this structure both by itself and after a learned potential has taken the relaxation's first steps. No distortion of lower symmetry was looked for, except any that an order of spins or orbitals brings, so the crystal may be unstable against one.", "The relaxed crystal is itself among the listed phases, one built by analogy with a form of CsH₂.", "No moments survive from a start with parallel spins.", "The band gap is indirect, from a point near k = (0, 0.59, 0.5) to a point near k = (0.47, 0.35, −0.46). The least direct gap lies at the zone-boundary point k = (0.5, 0.5, −0.5). Here k is in the reciprocal axes of the conventional cell."]}, "run_times": {"relaxation_and_ground_state": ["The learned potential PET-MAD, first guess at the structure, which DFT may not use (6 atoms): 11 s on 4 vCPUs (AMD EPYC).", "r²SCAN+rVV10 single point, 4 runs (6 atoms): from 13 s (45 k-points) to 38 s (60 k-points, spin-polarised) on 4 vCPUs (Intel Xeon), summing to 93 s.", "r²SCAN+rVV10 relaxation, 3 runs (6 atoms): from 23 s (60 k-points, 2 steps) to 81 s (60 k-points, 13 steps) on 4 vCPUs, summing to 2.3 min.", "r²SCAN+rVV10 single point with band energies, 3 runs (6 atoms, 60 k-points): from 10 s (bands at 45 k-points) to 21 s (bands at 116 k-points) on 4 vCPUs (Intel Xeon), summing to 47 s.", "r²SCAN+rVV10+SOC single point with band energies (6 atoms, 45 k-points, bands at 13 k-points): 6 s on 16 vCPUs (AMD EPYC).", "Together these used 21 vCPU-minutes."]}}